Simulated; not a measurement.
{"formula": "TlTeF5", "space_group": "Pnma", "property": "spin–orbit splittings at the band edges", "method": {"name": "r²SCAN with spin–orbit coupling", "program": "dft", "known_error": "In our tests on 11 semiconductors with no atom heavier than tellurium, r²SCAN's split-off energies were typically 5% under the measured ones (in Carrier and Wei, arXiv:cond-mat/0403409), while its gaps are usually too narrow, and its spin splittings have had only one test against measurement (Sakano et al., arXiv:1205.3005)."}, "notes": ["The bands, and so the gap, were made self-consistent with spin–orbit coupling, with no atom moved.", "The crystal has an inversion, which with time reversal keeps every level twofold, so no band's spins are split.", "Coordinates of k are in the reciprocal axes of the conventional cell.", "The remaining notes are on the crystal's structure and ground state.", "Without spin–orbit coupling, the gap in r²SCAN+rVV10 of a halide of Tl or Pb is typically about 10% too narrow.", "With spin–orbit coupling a gap in r²SCAN+rVV10 is usually too narrow, so it needn't be nearer the real one than the gap without."], "values": {"r²SCAN_gap_without_the_coupling_eV": 4.97, "r²SCAN_gap_with_the_coupling_eV": 4.83, "valence_top_at": "Γ", "conduction_bottom_at": "zone-boundary point k = (0.5, 0, 0.5)", "valence_spin_splitting_meV": 0, "valence_spin_splitting_coefficient_α_eV_Å": 0, "conduction_spin_splitting_meV": 0, "conduction_spin_splitting_coefficient_α_eV_Å": 0}, "structure": {"cell": {"a": 16.563, "b": 6.104, "c": 4.615}, "sites": [["Tl", "4c", 0.0596, 0.25, 0.1858], ["Te", "4c", 0.3336, 0.25, 0.0358], ["F", "4c", 0.4262, 0.25, 0.7856], ["F", "8d", 0.0965, 0.5147, 0.7086], ["F", "8d", 0.1991, 0.5294, 0.2464]], "relaxed_in": "r²SCAN+rVV10", "starting_structure": "a measured one from the Crystallography Open Database"}, "ground_state": {"method": "r²SCAN+rVV10", "program": "dft", "energy_above_hull_meV_per_atom": 0, "magnetic_order": "none"}, "notes_on_the_results": {"notes": ["Without the coupling, neither edge is a threefold level that lies clear of the other bands, so no split-off energy is given.", "The remaining notes are on the crystal's structure and ground state.", "Its volume ends 7% smaller than in the measured structure from which it began. The calculation leaves out thermal and zero-point expansion."]}, "run_times": {"this_property": ["r²SCAN single point (28 atoms, 24 k-points): 19 s on 4 vCPUs (AMD EPYC).", "r²SCAN single point (28 atoms, 84 k-points): 10 s on 16 vCPUs (AMD EPYC).", "r²SCAN single point with band energies, 3 runs (28 atoms, 24 k-points): from 13 s (bands at 45 k-points) to 28 s (bands at 17 k-points) on 16 vCPUs (AMD EPYC), summing to 56 s.", "r²SCAN+SOC single point with band energies (28 atoms, 24 k-points, with a search for the band edges over many further k-points): 27 s on 16 vCPUs (AMD EPYC).", "Together these used 26 vCPU-minutes."]}}